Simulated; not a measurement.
{"formula": "YVO4", "space_group": "I4_1/amd", "property": "vacancy", "of": {"defect": "O vacancy", "charge": 0}, "method": {"name": "r²SCAN supercell, relaxed in a fixed cell", "program": "dft", "known_error": "In 25 pure metals the vacancy's energy was 0.3 eV from the measured one on average and up to 1.1 eV off, and O's in twelve oxides 0.8 eV and up to 1.9; no alloy or metallic compound was checked, and of magnetic compounds only two oxides, whose O vacancies were 0.3 and 0.9 eV too high."}, "notes": ["It is in a supercell of 72 atoms that repeats every 10.1 Å.", "In the compound the chemical potential of O is at most its element's, and wherever it is lower, the vacancy costs less by as much.", "Only the neutral defect was calculated, though in a crystal with a gap a charged one may cost less.", "The remaining notes are on the crystal's structure and ground state.", "In our tests on thirteen oxides of pentavalent V, the gap in r²SCAN was from 13% narrower than the measured one to 30% wider, and more often wider."], "caution": "The crystal's structure or ground state is in some doubt; see the notes after the results.", "structure": {"origin_choice": 2, "cell": {"a": 7.129, "c": 6.284}, "sites": [["Y", "4a", 0, 0.75, 0.125], ["V", "4b", 0, 0.25, 0.375], ["O", "16h", 0, 0.066, 0.2014]], "relaxed_in": "r²SCAN", "starting_structure": "a measured one from the Crystallography Open Database"}, "values": {"formation_energy_with_its_atom_put_in_its_element_eV": 5.7, "the_same_with_no_atom_moved_eV": 5.97, "element_as": "O₂ molecules", "change_of_net_moment_muB": 0.0}, "ground_state": {"method": "r²SCAN", "program": "dft", "energy_above_hull_meV_per_atom": 0, "magnetic_order": "none"}, "notes_on_the_results": {"notes": ["Relaxing moves the nearest atom, V, by 0.13 Å outwards.", "The crystal's gap in r²SCAN is 3.34 eV, and the vacancy leaves 2.0 electrons in it, about 2.9 eV above the valence band.", "A learned potential (PET-OMat) gave DFT its first guess, and found no other low minimum by pushing the atoms around this vacancy. A single point with spin on the lowest form without it kept its moment, but lay higher, so that form was also relaxed with spin. As its net moment died, it was relaxed again with that held at first. That gave no clearly lower form.", "The remaining notes are on the crystal's structure and ground state.", "Only estimates put some other structures of this formula higher, so one may still be lower. They rest on stored DFT results in the DFT code's r²SCAN and the DFT code's r²SCAN+rVV10, shifted by a fit to the scale of the DFT code's r²SCAN. Only the shift depends on structures that a learned potential relaxed."]}, "run_times": {"this_property": ["The learned potential PET-OMat, relaxations of a supercell with a vacancy (71 atoms, 1 defect position): 94 s on 16 vCPUs (AMD EPYC).", "r²SCAN relaxation in a fixed cell, 4 runs (9 k-points): from 1.7 min (72 atoms, 4 steps) to 36 min (71 atoms, spin-polarised, 2 steps) on 16 vCPUs, summing to 69 min.", "r²SCAN single point, 4 runs (71 atoms): from 24 s (9 k-points) to 3.3 min (9 k-points, spin-polarised) on 16 vCPUs, summing to 7.1 min.", "r²SCAN single point, 4 runs: from 7 s (12 atoms, 144 k-points) to 32 min (71 atoms, 9 k-points, spin-polarised) on 4 vCPUs, summing to 52 min.", "Together these used 24 vCPU-hours.", "Its runs, timed or not, include those on the perfect crystal, but not any shared ones behind its element's energy."]}}